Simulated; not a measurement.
{"title": "Diffusion of N through MoP, as an interstitial", "series": ["Light impurities in MoP, between the sites", "N in conducting borides, oxides and phosphides, between the sites"], "method": "Plane-wave PAW DFT in VASP 6.6.1, in a neutral periodic cell of the ideal crystal, of fixed size, with no spin–orbit coupling. The supercells have no spin, though PBEsol tested the guest's main structures for a moment. The learned potentials PET-OMat-S 1.0 and PET-MAD-S 1.6 proposed structures and shaped the optimiser's steps, and give none of the values. r²SCAN relaxed them with quicker settings: a coarse 2×2×2 k-mesh, a smearing of 0.2 eV, a cutoff of 400 eV, and softer PAW datasets, some with fewer semicore shells. Those also gave the guest's force constants, by central differences with the host held still. Its final energies are single points at 500 eV, with the recommended or harder datasets, on a 5×5×5 mesh in the coarse mesh's density (Harris's energy), extrapolated from a smearing of 0.1 eV to none. For those each structure was given any symmetry that it had within 0.1 Å, and stretched to those datasets' lattice, which was relaxed at 800 eV. r²SCAN+rVV10, PBEsol and RPBE gave single points at those structures on the coarse mesh, stretched to each one's own lattice (for r²SCAN+rVV10 only to first order, by the pressure), and take r²SCAN's correction for the mesh and its force constants. Each relaxed its own gases and elements.", "search": "Between them the potentials found 14 forms and tried 94 paths. r²SCAN's runs on those that could matter numbered 12 for single points, 1 for relaxations and 2 for searches for saddles. Each new saddle that converged was followed down to its ends. Twenty random cases were searched again, harder and from another seed but with the same potentials. They gave no path that was over 0.02 eV (1%) lower. The guest may push out a host atom that stays near, but the crystal has no other defect. In a real film, grain boundaries are often much faster than the lattice.", "definitions": "A migration barrier is the highest saddle of the lowest path found on which the guest can travel without end in those directions, over its lowest form. Directions are on the conventional cell's three axes. The diffusivity is a lone interstitial's, from harmonic transition-state theory for each hop found, summed over the crystal's network of them. It counts only the guest's own vibrations, and leaves out the host's, tunnelling, recrossing, expansion, melting and changes of phase. The theory fails where a barrier is under a few kT, and an error of 0.1 eV is 0.75 decades at 400 °C. The activation energy and D₀ are those of the tangent to ln D against 1/kT. The permeability is the interstitials' steady flux times a film's thickness, with 1 bar of each named gas on one side and no guest on the other. It assumes a dilute solution, surfaces in equilibrium with the gases, and that no compound of the guest forms, so under a reactive gas it's only a coefficient, to be scaled down to the guest's real activity. A relaxation volume is the defect's swelling of the crystal at a fixed shape: the rise in the cell's pressure times its volume, over the bulk modulus for an even scaling of the perfect crystal. A free crystal's can differ much where the crystal is anisotropic or its atoms shift under pressure, and a small one even in sign. The strain energy is roughly what the even swelling would release, and hasn't been taken off.", "known_errors": "The main method was set against measurements of B, C, N or O in compounds: 1 of its activation energies was off by 8% (0.17 eV too high). That had too few cases for a verdict. Any other quantity here is unchecked. In tests, a still finer mesh moved barriers by up to 0.04 eV (3%) in eight cases, harder datasets at 600 eV by up to 0.01 eV (1%) in six, and a self-consistent density by as much in five. The fine mesh's own correction can be 0.2 eV (about 10%), so the path that the coarse one chose may not be quite the lowest. The cell's size wasn't tested. Relaxation volumes come from the coarse mesh, and were up to 12% off for five interstitials, and probably about 20% for copper's vacancy, though one doubtful test gave 50%. A hop that seemed to lie well under the highest had only one single point, which can miss its top.", "host": {"name": "MoP", "structure": "WC type", "space_group": "P-6m2 (187)", "r²SCAN lattice constants, Å": [3.237, 3.237, 3.184], "r²SCAN bulk modulus, under a uniform stretch with no relaxation, GPa": 233, "supercell": "128 sites, about 13 Å or more from their images", "formation energy, eV per atom": {"r²SCAN": -0.7, "r²SCAN+rVV10": -0.72, "PBEsol": -0.76, "RPBE": -0.63}, "r²SCAN mean Bader charges, e": {"Mo": 0.76, "P": -0.76}}, "traps": "In r²SCAN, the Mo vacancy binds this guest by 0.87 eV. In r²SCAN, the P vacancy binds this guest by 3.52 eV. With vacancies in equilibrium, r²SCAN has at most about 10^-3 of the guests as interstitials at 400 °C. So a measured diffusivity would be that much lower, unless the guest moves faster with vacancies, which wasn't calculated. Such traps lower the effective diffusivity, but not the steady permeation by interstitials.", "values": {"migration barrier within the (0 0 1) plane, eV": {"static": {"r²SCAN": 2.27, "r²SCAN+rVV10": 2.25, "PBEsol": 2.06, "RPBE": 2.03}, "with zero-point energies": {"r²SCAN": 2.22, "r²SCAN+rVV10": 2.21, "PBEsol": 2.02, "RPBE": 1.99}}, "migration barrier in all three dimensions, eV": {"static": {"r²SCAN": 2.48, "r²SCAN+rVV10": 2.45, "PBEsol": 2.3, "RPBE": 2.27}, "with zero-point energies": {"r²SCAN": 2.43, "r²SCAN+rVV10": 2.4, "PBEsol": 2.25, "RPBE": 2.22}}, "agreement": "r²SCAN, r²SCAN+rVV10, PBEsol and RPBE put the lowest static barrier from 2.03 to 2.27 eV, a spread of 11% of r²SCAN's value.", "diffusivity in the fastest direction": {"direction, in r²SCAN at 400 °C": "within the (0 0 1) plane", "log₁₀ D, with D in m²/s": {"100 °C": {"r²SCAN": -36.4, "r²SCAN+rVV10": -36.2, "PBEsol": -33.7, "RPBE": -33.3}, "400 °C": {"r²SCAN": -22.9, "r²SCAN+rVV10": -22.8, "PBEsol": -21.4, "RPBE": -21.1}, "800 °C": {"r²SCAN": -16.6, "r²SCAN+rVV10": -16.5, "PBEsol": -15.6, "RPBE": -15.5}}, "activation energy at 400 °C, eV": {"r²SCAN": 2.25, "r²SCAN+rVV10": 2.24, "PBEsol": 2.05, "RPBE": 2.02}, "log₁₀ D₀ at 400 °C, with D₀ in m²/s": {"r²SCAN": -6.0, "r²SCAN+rVV10": -6.0, "PBEsol": -6.0, "RPBE": -6.0}}, "diffusivity in the slowest direction": {"direction, in r²SCAN at 400 °C": "along [0 0 1]", "log₁₀ D, with D in m²/s": {"100 °C": {"r²SCAN": -38.9, "r²SCAN+rVV10": -38.6, "PBEsol": -36.5, "RPBE": -36.2}, "400 °C": {"r²SCAN": -24.1, "r²SCAN+rVV10": -23.9, "PBEsol": -22.8, "RPBE": -22.6}, "800 °C": {"r²SCAN": -17.3, "r²SCAN+rVV10": -17.2, "PBEsol": -16.4, "RPBE": -16.3}}, "activation energy at 400 °C, eV": {"r²SCAN": 2.46, "r²SCAN+rVV10": 2.43, "PBEsol": 2.28, "RPBE": 2.26}, "log₁₀ D₀ at 400 °C, with D₀ in m²/s": {"r²SCAN": -5.7, "r²SCAN+rVV10": -5.7, "PBEsol": -5.7, "RPBE": -5.7}}, "log₁₀ of the permeability in the fastest direction, in atoms m⁻¹ s⁻¹": {"under N₂": {"100 °C": {"r²SCAN": -46.3, "r²SCAN+rVV10": -45.4, "PBEsol": -43.6, "RPBE": -48.3}, "400 °C": {"r²SCAN": -17.6, "r²SCAN+rVV10": -17.1, "PBEsol": -16.1, "RPBE": -18.8}, "800 °C": {"r²SCAN": -4.3, "r²SCAN+rVV10": -4.0, "PBEsol": -3.3, "RPBE": -5.0}}, "under NH₃ and H₂": {"100 °C": {"r²SCAN": -49.5, "r²SCAN+rVV10": -48.8, "PBEsol": -50.2, "RPBE": -49.4}, "400 °C": {"r²SCAN": -16.9, "r²SCAN+rVV10": -16.4, "PBEsol": -17.2, "RPBE": -16.8}, "800 °C": {"r²SCAN": -1.5, "r²SCAN+rVV10": -1.2, "PBEsol": -1.7, "RPBE": -1.5}}}}, "the lowest form, in r²SCAN": {"form": "The guest lies 0.87 Å from the nearest site, which is one of P. Site with no atom of its own within 0.7 Å: P (0.9 Å from the guest). An atom of P (1.6 Å from the guest) lies off the sites, or shares one.", "guest's nearest atoms' distances, Å": {"P": [1.61], "Mo": [2.04, 2.04, 2.04]}, "guest's Bader charge, e": -1.68, "guest's Bader volume, Å³": 9.7, "quanta of the guest's vibrations, meV": [73, 73, 115], "relaxation volume, Å³": 12.4, "strain energy of the fixed cell, eV": 0.06, "atoms around the guest (x y z from it, Å)": "P 0.00 0.00 -1.61; Mo 0.00 -1.88 0.78; Mo 1.63 0.94 0.78; Mo -1.63 0.94 0.78; P 0.00 0.00 2.45; Mo 0.00 -2.07 -2.54; Mo 1.79 1.04 -2.54; Mo -1.79 1.04 -2.54; P -1.62 -2.81 -0.86; P 1.62 -2.81 -0.86; P 3.24 0.00 -0.86; P -3.24 0.00 -0.86; P 1.62 2.81 -0.86; P -1.62 2.81 -0.86"}, "the highest saddle for travel within the (0 0 1) plane, in r²SCAN": {"on a hop in which": "the guest moves 2.01 Å", "form": "The guest lies 1.47 Å from the nearest site, which is one of P.", "guest's nearest atoms' distances, Å": {"P": [1.68], "Mo": [1.92, 1.92]}, "guest's Bader charge, e": -1.56, "guest's Bader volume, Å³": 9.3, "quanta of the guest's vibrations across the path, meV": [73, 101], "relaxation volume, Å³": 12.1, "strain energy of the fixed cell, eV": 0.06, "atoms around the guest (x y z from it, Å)": "P 0.00 -0.85 1.45; Mo 1.84 -0.01 -0.54; Mo -1.84 -0.01 -0.54; P 0.00 -1.00 -2.15; Mo 0.00 2.69 -0.46; P 1.70 1.87 1.17; P -1.70 1.87 1.17; Mo 0.00 -2.77 -0.47; Mo 1.74 0.01 2.75; Mo -1.74 0.01 2.75; P 1.66 1.84 -2.11; P -1.66 1.84 -2.11"}, "the highest saddle for travel in all three dimensions, in r²SCAN": {"on a hop in which": "the guest moves 1.27 Å and an atom of P moves 1.0 Å", "form": "The guest lies 0.79 Å from the nearest site, which is one of P. Site with no atom of its own within 0.7 Å: P (0.8 Å from the guest). An atom of P (1.6 Å from the guest) lies off the sites, or shares one.", "guest's nearest atoms' distances, Å": {"P": [1.58], "Mo": [1.91]}, "guest's Bader charge, e": -1.67, "guest's Bader volume, Å³": 10.1, "quanta of the guest's vibrations across the path, meV": [35, 128], "relaxation volume, Å³": 10.7, "strain energy of the fixed cell, eV": 0.04, "atoms around the guest (x y z from it, Å)": "P 0.00 1.23 -0.98; Mo 0.00 -1.58 1.06; Mo 1.61 1.43 0.94; Mo -1.61 1.43 0.94; Mo 0.00 -1.39 -2.17; P 0.00 0.49 2.61; P -1.65 -2.33 -0.62; P 1.65 -2.33 -0.62; Mo 1.81 1.57 -2.28; Mo -1.81 1.57 -2.28; P 3.26 0.49 -0.61; P -3.26 0.49 -0.61"}, "path": {"about": "These hops can be repeated without end, with any steps between forms that differ by under 0.35 Å, which are taken to have no barrier and aren't listed. Energies here are r²SCAN's with the quicker settings, which can be 0.1 eV or more off, over form A, which is the lowest. A form with no energy wasn't fully relaxed in DFT, and its shape may be a learned potential's.", "forms": {"A": {"energy, eV": 0.0, "form": "The guest lies 0.87 Å from the nearest site, which is one of P. Site with no atom of its own within 0.7 Å: P (0.9 Å from the guest). An atom of P (1.6 Å from the guest) lies off the sites, or shares one.", "guest's nearest atoms' distances, Å": {"P": [1.61], "Mo": [2.04, 2.04, 2.04]}}, "B": {"energy, eV": null, "form": "The guest lies 1.87 Å from the nearest site, which is one of Mo.", "guest's nearest atoms' distances, Å": {"Mo": [1.98, 1.98, 1.99], "P": [2.52, 2.53, 2.53, 2.53, 2.53, 2.53]}}}, "hops": [{"from": "A", "to": "B", "in which": "the guest moves 2.01 Å", "top, eV": 2.29}, {"from": "B", "to": "A", "in which": "the guest moves 2.01 Å", "top, eV": 2.29}]}, "run_times": ["a perfect crystal, relaxed in r²SCAN in VASP, 4 runs (1 to 4 atoms): 63 to 2,263 s each on 32 vCPUs (AMD EPYC, Intel Xeon).", "a perfect crystal, relaxed in PBEsol in VASP, 3 runs (1 to 4 atoms): 40 to 911 s each on 32 vCPUs (AMD EPYC).", "a perfect crystal, relaxed in RPBE in VASP, 3 runs (1 to 4 atoms): 49 to 3,740 s each on 32 vCPUs (AMD EPYC, Intel Xeon).", "a perfect crystal, relaxed in r²SCAN+rVV10 in VASP, 3 runs (1 to 4 atoms): 50 to 1,752 s each on 32 vCPUs (AMD EPYC).", "a reference gas, relaxed in r²SCAN in VASP, with its vibrations, 3 runs (2 to 4 atoms): 197 to 542 s each on 16 vCPUs (AMD EPYC).", "a reference gas, relaxed in PBEsol in VASP, with its vibrations, 3 runs (2 to 4 atoms): 131 to 211 s each on 16 vCPUs (AMD EPYC).", "a reference gas, relaxed in RPBE in VASP, with its vibrations, 3 runs (2 to 4 atoms): 90 to 210 s each on 16 vCPUs (AMD EPYC).", "a reference gas, relaxed in r²SCAN+rVV10 in VASP, with its vibrations, 3 runs (2 to 4 atoms): 550 to 1,448 s each on 16 vCPUs (AMD EPYC).", "single points in r²SCAN and r²SCAN+rVV10 in VASP, with Bader charges by critic2, and r²SCAN's levels on the fine mesh, 4 runs (128 to 129 atoms): 5,643 to 6,470 s each on 32 vCPUs (AMD EPYC, Intel Xeon).", "a PBEsol single point in VASP, on the coarse mesh, 4 runs (128 to 129 atoms): 669 to 1,122 s each on 16 vCPUs (AMD EPYC, Intel Xeon).", "a RPBE single point in VASP, on the coarse mesh, 4 runs (128 to 129 atoms): 828 to 1,306 s each on 16 vCPUs (AMD EPYC, Intel Xeon).", "a search for forms and paths with the learned potential PET-OMat-S 1.0, which only proposes structures (129 atoms): 665 s on 8 vCPUs (Intel Xeon).", "a search for forms and paths with the learned potential PET-MAD-S 1.6, which only proposes structures (129 atoms): 1,840 s on 8 vCPUs (AMD EPYC).", "the choice of the next runs, with any further paths from the learned potential PET-OMat-S 1.0, 4 runs: 2 to 3 s each on 4 vCPUs (AMD EPYC).", "a r²SCAN single point in VASP, to screen a proposed structure, 12 runs (129 atoms): 614 to 1,971 s each on 16 vCPUs (AMD EPYC, Intel Xeon).", "a r²SCAN relaxation in VASP, with the guest's force constants (129 atoms): 2,057 s on 32 vCPUs (Intel Xeon).", "a r²SCAN search for a saddle in VASP, with the guest's force constants and a descent to its ends, 2 runs (129 atoms): 5,698 to 7,514 s each on 32 vCPUs (AMD EPYC, Intel Xeon).", "PBEsol single points in VASP, with and without spin, 2 runs (129 atoms): 1,986 to 2,547 s each on 16 vCPUs (AMD EPYC, Intel Xeon)."]}